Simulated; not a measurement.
{"formula": "Pt6CuSn", "space_group": "P4/mmm", "property": "orbital make-up of the electronic states", "method": {"name": "r²SCAN, with Löwdin's projections of the states", "program": "our DFT code", "known_error": "In our tests on 61 crystals, our DFT code and VASP agreed within 0.05 eV on a centre and 1 point on a share nine times in ten, but another choice of orbitals often changes a share by 10 to 60% of itself, and typically moves a centre by 0.1 eV, or by 0.3 for an early metal's d and 0.7 for a metal's p."}, "notes": ["Our DFT code projects the states on free atoms' orbitals, made orthogonal by Löwdin's method, and our own script averages over energy, so counts and shares are approximate.", "A shell's centre is the mean energy of the middle 80% of its filled states, over all its element's atoms, and its marks are the means around their 10% and 90% points. Its count includes its share of the bonds, so a formally empty shell has one too.", "Energies are from the Fermi level, and states are counted down to −12 eV, or −17 for Sn 5s and Sn 5p. A shell may have gaps between its marks, so its centre is a mean and needn't be a level. Weight in a distant band can pull a mark far out, and the centre too.", "Densities of states are of both spins, and are converged to about 5%, except beside narrow peaks and in dips. Those at the Fermi level are averaged over about 0.1 eV, so beside a steep edge they take in its tail.", "The rest of the states lies in shells that aren't named, such as most elements' outer s, or in no orbital, as between the atoms. Most metals' empty p shells aren't projected on, so their neighbours' counts and shares take in part of that weight.", "These states are calculated without spin–orbit coupling, which would split Pt 5d and Sn 5p."], "structure": {"cell": {"a": 3.952, "c": 7.872}, "sites": [["Pt", "1a", 0, 0, 0], ["Pt", "1b", 0, 0, 0.5], ["Pt", "4i", 0, 0.5, 0.2396], ["Cu", "1c", 0.5, 0.5, 0], ["Sn", "1d", 0.5, 0.5, 0.5]], "relaxed_in": "r²SCAN", "starting_structure": "a calculated one from the Alexandria database"}, "values": {"filled_shells": {"Pt 5d": {"electrons_per_atom": 9.0, "centre_eV": -3.36, "lower_mark_eV": -5.8, "upper_mark_eV": -0.9}, "Cu 3d": {"electrons_per_atom": 9.7, "centre_eV": -2.1, "lower_mark_eV": -3.9, "upper_mark_eV": -0.8}, "Sn 5s": {"electrons_per_atom": 1.4, "centre_eV": -8.28, "lower_mark_eV": -10.8, "upper_mark_eV": -1.0}, "Sn 5p": {"electrons_per_atom": 2.5, "centre_eV": -5.26, "lower_mark_eV": -7.8, "upper_mark_eV": -1.8}}, "states_at_the_fermi_level_per_eV_per_atom": 0.98, "mean_states_per_eV_per_atom_in_ranges_from_the_fermi_level": {"−1.5 to 0 eV": 1.2, "−0.3 to 0 eV": 1.01, "0 to 0.3 eV": 0.8, "0 to 1.5 eV": 0.32}, "shares_at_the_fermi_level_percent": {"Pt 5d": 76, "Cu 3d": 7, "Sn 5s": 3, "Sn 5p": 2, "the rest": 12}, "states_at_the_fermi_level_per_eV_per_atom_of_its_element": {"Pt 5d": 0.99, "Cu 3d": 0.51, "Sn 5s": 0.25, "Sn 5p": 0.16}}, "ground_state": {"method": "r²SCAN", "program": "our DFT code", "energy_above_hull_meV_per_atom": 37, "magnetic_order": "none"}, "notes_on_the_results": {"notes": ["Within 1.5 eV of the Fermi level the density of states, per eV and atom and averaged over about 0.1 eV, is highest (1.81) at −1.00 eV. Within 1.5 eV of the Fermi level it is lowest (0.11) at +0.80 eV."]}, "run_times": {"this_property": ["Our DFT code, r²SCAN single point with density of states (8 atoms, 405 k-points, 2,601-point k-mesh for the density of states): 12 s on 16 vCPUs (AMD EPYC)."]}}